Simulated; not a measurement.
{"formula": "VRhIr2", "space_group": "Amm2", "property": "Mössbauer parameters", "of": {"nucleus": "193Ir"}, "method": {"name": "r²SCAN", "program": "dft", "known_error": "These runs use's own PAW data, which differ from the ground state's."}, "notes": ["Spin–orbit coupling is left out, which can move the gradients at and beside Ir. In our tests it moved some heavy elements' by next to nothing, and Bi's in Bi₂Se₃ by over half."], "structure": {"cell": {"a": 4.313, "b": 5.4, "c": 9.38}, "sites": [["V", "2a", 0, 0, 0], ["V", "2b", 0.5, 0, 0.3353], ["Rh", "4d", 0, 0.2486, 0.2518], ["Ir", "2a", 0, 0, 0.5001], ["Ir", "2b", 0.5, 0, 0.8344], ["Ir", "4e", 0.5, 0.2489, 0.0846]], "relaxed_in": "r²SCAN", "starting_structure": "a calculated one from the Open Quantum Materials Database"}, "values": {"sites": {"Ir1": {"isomer_shift_mm_per_s": 0.94, "quadrupole_splitting_mm_per_s": -1.72, "Vzz_1e21_V_per_m2": -11.1, "asymmetry": 0.23, "Vzz_axis": "along a"}, "Ir2": {"isomer_shift_mm_per_s": 0.9, "quadrupole_splitting_mm_per_s": 1.05, "Vzz_1e21_V_per_m2": 6.81, "asymmetry": 0.09, "Vzz_axis": "along b (towards a neighbouring V)"}, "Ir3": {"isomer_shift_mm_per_s": 0.85, "quadrupole_splitting_mm_per_s": 1.02, "Vzz_1e21_V_per_m2": 6.28, "asymmetry": 0.58, "Vzz_axis": "towards a neighbouring V"}}, "mean_isomer_shift_mm_per_s": 0.89}, "ground_state": {"method": "r²SCAN", "program": "dft", "energy_above_hull_meV_per_atom": 0, "magnetic_order": "none"}, "notes_on_the_results": {"notes": ["The parameters are for atoms at rest. Velocities are for the γ ray of 73 keV. The splitting has the sign of eQVzz, for the ground level's tabulated quadrupole moment Q of +751 mb (Stone, IAEA, INDC(NDS)-0833, 2021). A site's number counts its element's sites in the structure's order.", "By Löwdin's projections in the DFT code, Ir1's d orbitals hold 7.87 electrons, and dxy + dx²−y² − (dxz + dyz)/2 − dz² is +0.03, with z along the axis of Vzz; Ir2's d orbitals hold 7.89 electrons, and dxy + dx²−y² − (dxz + dyz)/2 − dz² is −0.01, with z along the axis of Vzz; Ir3's d orbitals hold 7.88 electrons, and dxy + dx²−y² − (dxz + dyz)/2 − dz² is −0.01, with z along the axis of Vzz. These counts move charge from anions to cations, so they compare only between sites with like neighbours, and to about 0.03 electron. A positive imbalance makes Vzz more positive, but uneven p orbitals, which aren't counted, often outweigh it.", "The isomer shift is against Ir metal, from the density at the nucleus by a straight line that is fitted to the measured shifts of 7 sites. So few sites make the known error itself unsure, and five of them are complex ions, which we calculated in salts of our own choice."]}, "run_times": {"this_property": ["r²SCAN single point with electric field gradients (8 atoms, 3,510 k-points): 84 s on 4 vCPUs (Intel Xeon).", "r²SCAN single point with electric field gradients on a coarser k-mesh as a check (8 atoms, 1,728 k-points): 2.9 min on 4 vCPUs (Intel Xeon).", "r²SCAN single point (8 atoms, 864 k-points): 36 s on 4 vCPUs (AMD EPYC).", "Together these used 20 vCPU-minutes."]}}